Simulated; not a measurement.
{"formula": "Bi4MnFe3O12", "space_group": "P1", "property": "refractive index and optical absorption", "method": {"name": "r²SCAN+U by independent particles, moved to HSE06's gap, without excitons, local fields, phonons or spin–orbit coupling", "program": "dft", "known_error": "We have no test on magnets, and in our tests on 54 other crystals with direct gaps over 1.2 eV, it missed the refractive index measured below the gap by 3% on average."}, "notes": ["In a magnet one shift for all transitions is crude, and those within an ion's own shell, which colour many such crystals, are missing. If p, d or f levels of Bi form a band edge, spin–orbit coupling mixes them, which can brighten a weak or forbidden transition, though not one that parity forbids, and can shrink the spread between polarisations.", "The onsets share the error of HSE06's gap. In our tests on 44 magnetic insulators of 3d metals, HSE06 missed the measured gap, mostly an edge of absorption, by 0.7 eV on average, and was usually too wide.", "Coordinates of k are in the reciprocal axes of the conventional cell.", "The remaining notes are on the crystal's structure and ground state.", "In our tests on oxides, the gap in r²SCAN with a U missed measured ones by 0.5 eV on average, and was about as often too wide as too narrow.", "r²SCAN+U can choose the wrong magnetic order, or give one to a crystal that really has none."], "caution": "Some of these results are doubtful; see the notes after them.", "values": {"refractive_index_at_long_wavelengths": 2.42, "electronic_permittivity": 5.87, "refractive_index_at_589_nm": 2.54, "refractive_index_at_589_nm_by_polarisation": {"at 51° from a": 2.47, "at 17° from b": 2.57, "at 5° from c": 2.59}, "birefringence_at_long_wavelengths": 0.097, "birefringence_at_589_nm": 0.117, "abbe_number": null, "onset_of_direct_absorption_at_1_per_μm_eV": 2.82, "onset_above_band_gap_eV": 0.18, "onset_of_direct_absorption_at_10_per_μm_eV": 3.54, "direct_absorption_at_589_nm_per_μm": 0, "efficiency_of_an_ideal_solar_cell_0.5_μm_thick_by_direct_absorption_percent": 5.1}, "structure": {"cell": {"a": 5.581, "b": 5.659, "c": 9.569, "alpha": 88.4, "beta": 73.52, "gamma": 60.9}, "sites": [["Bi", "1a", 0, 0, 0], ["Bi", "1a", -0.0013, 0.5124, 0.5019], ["Bi", "1a", 0.493, 0.2612, 0.7545], ["Bi", "1a", 0.5125, 0.7364, 0.2539], ["Mn", "1a", 0.8534, 0.0782, 0.3575], ["Fe", "1a", 0.3383, 0.323, 0.1134], ["Fe", "1a", 0.3346, 0.8403, 0.6125], ["Fe", "1a", 0.8312, 0.5876, 0.8629], ["O", "1a", 0.1218, 0.1301, 0.1957], ["O", "1a", 0.1501, -0.006, 0.4564], ["O", "1a", 0.1334, 0.6456, 0.7004], ["O", "1a", 0.1419, 0.1674, 0.7569], ["O", "1a", 0.144, 0.4839, 0.9661], ["O", "1a", 0.1613, 0.6285, 0.2645], ["O", "1a", 0.635, 0.4996, 0.4475], ["O", "1a", 0.6292, 0.6253, 0.7205], ["O", "1a", 0.6328, 0.9674, 0.9528], ["O", "1a", 0.6514, 0.0895, 0.2212], ["O", "1a", 0.6609, 0.9516, 0.5115], ["O", "1a", 0.6519, 0.4238, 0.0093]], "relaxed_in": "r²SCAN+U (U = 1.7 eV on Mn and 2.5 eV on Fe)", "starting_structure": "a calculated one from the Materials Project"}, "ground_state": {"method": "r²SCAN+U", "program": "dft", "energy_above_hull_meV_per_atom": 17, "magnetic_order": "ferrimagnetic"}, "notes_on_the_results": {"notes": ["Every transition is moved up by 1.19 eV, which makes the least direct gap 2.66 eV, as in HSE06. That is also its band gap, to within 0.02 eV. The calculated cell is nearly 2 copies of a smaller one, whose bands it folds together, so the least direct gap here may be an indirect gap of that smaller cell.", "The transition across r²SCAN+U's least direct gap, at a point near k = (0.03, −0.39, 0.07) in this cell's folded zone, is weak: its Kane energy 2|p|²/m is 0.02 eV, as a mean over polarisations. The first transition at that point whose mean Kane energy is 1 eV or more lies 2.71 eV higher.", "Some polarisation reaches 1 per μm at 2.78 eV, but from 3.05 to 3.24 eV none does, and only at 3.27 eV do they all. The first polarisation lies at 27° from b and the last at 41° from b, 56° apart. In between, the strongest absorption falls back to 0.00 per μm, at 3.12 eV.", "Up to 10 eV, the mean ε₂, smoothed by 0.1 eV, has peaks of 1.9 at 3.6 eV, 4.7 at 4.6 eV, 8.0 at 6.1 eV and 8.4 at 7.7 eV.", "The mean index rises by 0.1084 from 656 to 486 nm, for an Abbe number of 14.2, which doesn't count, since the crystal absorbs at or near those wavelengths.", "Sunlight (AM1.5G) offers 4.6 mA/cm² above the band gap of 2.64 eV, of which a film 500 nm thick on a mirror, with no reflection at its front, absorbs 2.4. With only the radiative loss of a perfect absorber with that gap, a film's efficiency would be 5.1%.", "A weaker band lies below the main absorption, and the onset at 1 per μm may be either's."]}, "run_times": {"this_property": ["HSE06 single point with band energies (20 atoms, 32 k-points, bands at 2 k-points, spin-polarised): 1.7 min on 16 vCPUs (AMD EPYC).", "r²SCAN+U single point with independent-particle optics, 2 runs (20 atoms, 168 k-points, spin-polarised): 2.1 min (1 k-point for the optics, 46 empty bands) and 20 min (77 empty bands, k·p interpolation between the k-points) on 16 vCPUs (AMD EPYC).", "Together these used 6.2 vCPU-hours."]}}